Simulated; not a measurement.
{"film": "Mo3Si", "face": "Mo₃Si(110)", "precursor": "MoH2Cp2", "co_reactants": ["SiCl4", "H2"], "abbreviations": {"CpH": "cyclopentadiene, C5H6", "Cp": "cyclopentadienyl, C5H5"}, "about": "A calculated cycle of thermal atomic layer deposition (ALD), in growth on one face of the film itself, so it says nothing of nucleation on another material. Its values are calculated, and use a measurement only where they say so. The precursor and the process may never have been tried, and volatility wasn't calculated. * marks an adsorbed species, (g) a gas and (s) a solid. Formulas show which atoms are joined, and no multiple bonds.", "caveat": "In rev-vdW-DF2's tests of this slab with Cl, CO and an adatom, a finer k-mesh than the energies' moved an energy of adsorption by up to 0.008 eV (0.5%), a wider cell (where the site was the same) by 0.005 eV (0.3%), and more held layers by 0.05 eV (3.1%), where the percentages are of those energies' mean size.", "series": ["Thermal ALD on Mo₃Si(110) with SiCl4 and then H2, in which the metal's precursor changes", "Thermal ALD on Mo₃Si(110) from MoH2Cp2, in which the co-reactant changes", "Thermal ALD from MoH2Cp2 and SiCl4 and then H2, in which the film or its face changes"], "conditions": "MoH2Cp2 at 10 Pa for 2 s, then SiCl4 at 100 Pa for 10 s, then H2 at 100 Pa for 10 s, each followed by 5 s in vacuum.", "method": {"slab": "The slab was cut from the crystal at rev-vdW-DF2's lattice (a = 4.891 Å), and is 6.7 Å thick, with its lowest 44% of atoms held and Si outermost. In rev-vdW-DF2 it had the lowest surface energy of 15 endings of 5 low-index faces that aren't polar, each in its smallest cell, at chemical potentials midway between those of the film's equilibria with its two neighbouring solids.", "dft": "Plane-wave PAW DFT in our DFT code. Each adsorbed fragment and each step was calculated alone on a slab about 11 to 14 Å wide. Learned potentials proposed poses and paths, and rev-vdW-DF2 gave the structures and the adsorbates' harmonic vibrations. r²SCAN+rVV10, optB88-vdW and RPBE are single points on those. optB88-vdW is close kin to rev-vdW-DF2, so their agreement shows little. RPBE has no dispersion, and can leave a molecule unbound on those structures, which acts as a false barrier to its landing, so its kinetics means little for bulky precursors.", "network": "The steps were listed by rule: the loss of each ligand, the scissions of small fragments, chosen transfers of H and of ligands, and the ways to volatile products. A step outside that list may be faster. A metal complex or silane that any of our cycles doses is taken only in the pose in which it lands, even where a step makes it on the face. Some have a form that is lower by 0.2 to about 2 eV, so such a step can be far too slow. A larger ligand breaks down only by the one or two routes that a rough search with the learned potential PET-MAD found easiest, and takes H in one order. That choice matters: for one Ru precursor, adding other cycles' carbon fragments cut the growth 7 to 600 times, and the precursor's own deposition thousands of times.", "rates": "Harmonic transition-state theory, on the adsorbates' own modes less a saddle's lowest, with those under 50 cm⁻¹ raised to that, and ideal gases with their full entropy. There's no tunnelling, and equivalent paths count once. Diffusion and a molecule's landing in its adsorbed state are assumed to have no barrier. An atom joins or leaves a solid, with no barrier, as a bare adatom. On a flat face a lone one usually lies well above the solid, so the last ligand may leave more easily at a real step or island. A metal atom can also do so with one of the face's O, as at a kink, and in a further run with one halogen. Either can give etching, which may or may not be real. Where DFT's layers of a compound film's own elements, or of Al or Zn, gather into islands, atoms also pass straight between those and the solids, which can speed etching as well as growth, though a step's values are a lone adatom's. Other atoms first have to leave theirs.", "simulation": "Our own mean-field rate equations, with 15 sites a nm² and nothing fitted to measurements, ran from the clean face for up to 100 cycles. Residues can go on building up for thousands, so even a growth that isn't marked as still changing may later fall, or stop. By-products never return, one with a metal, Si or B but no C or H leaves no faster than its vapour pressure in that functional allows (where it isn't also a reactant, and the calculated solids and 100 Pa of O2 can make it up; RPBE's is often many powers of ten above the others', and can give false etching), and the face keeps its structure. In a cycle, residues stay on top and block the face, and a solid that their chemical potentials favour is only noted. The precursor was also run by itself, on the steps that all its cycles on this face share, and once more with its metal's carbides, nitrides, oxides and phosphides free to grow and one atomic layer of the film within reach. Any carbon of its own can also become graphite, with no barrier, in a third such run, and in no other. In those three its own O, and its N except on a nitride, are crowded as its other fragments are. No other solid has a surface of its own, so the model can miss the growth of an oxide that ends a real window. The cycles ended sooner only where they repeated exactly, or were very slow to integrate. Any others are marked as still changing if their deposit varied by over 5% plus 0.005 atoms a nm² in the last 30, unless they swing. A swing's mean can depend on the time steps. The metal and each calculated compound of the film's two elements can grow, with no barrier to nucleation or to mixing, though a bare metal atom reaches a compound only through its pure solid, and one atomic layer of the earlier film can react in each cycle, or in the whole of a reactant's run by itself. Many windows rest on that depth. Si or B that nothing takes up stays adsorbed, so its dose limits itself by assumption. Bare foreign adatoms that are under 1e-20 a site name no solid, unless the face also holds islands of them, or bare carbon chains.", "crowding": "A fragment's binding weakens as in DFT's layers of it, or of one with the same two or more atoms other than H, and steeply beyond the densest, which a small cell can make too sharp for a large ligand. Any other, and NH3, is raised by the layer's spreading pressure times its van der Waals footprint, and if it's volatile by at most its binding. Any attraction in DFT's layers is left out, unless single atoms gather into islands. A gas with a calculated vapour pressure counts as volatile above 1e-4 Pa, a sharp switch that can itself start or stop the growth. Only this cycle's own layers lend their curves, so another cycle on this face may crowd the same fragment differently. A molecule that may lie on top of the layer takes almost no room, so one that evaporates slowly can pile up past a layer. A metal complex's saddle is raised as its reactants are, and any other by the mean of its two sides. There are no hydrogen bonds between unlike species, so NH3 and H2O are hindered too much. In 5678 of our rev-vdW-DF2 calculations of a fragment or a saddle in a layer of another, made after this rule was chosen, the mean rise was 0.52 eV, and 0.80 eV by this rule, whose mean error was 0.50 eV (77% of the rises' mean size). 40% of those layers were of O, CO, Cl or F, and 75% on pure metals. A full layer can jam, since a step's products need their whole size in it, which can give a false lack of growth. Growth can be very sensitive to those sizes: making one residue 7% smaller cut one cycle's a hundredfold, and giving fragments that differ only in H their own sizes, in place of one, moved some onsets by over 200 K, in several functionals alike. The model also assumes that H crowds only H, that bare metal atoms crowd only each other, that a co-reactant's own O, N, halogen, Si, B, Al or Zn species crowd only each other (but for O beside a halide or oxide precursor), and that all the rest crowd each other. In DFT's layers those groups do crowd each other. The assumption stands in for a real layer's defects and for reactions on top of it, so the groups' amounts can add up to more than a real face holds. One further run has a single group. Where a layer was calculated in two cells, and its lone fragment binds more strongly in the wider one than in the narrower, that gain is left out, as is any smaller repulsion."}, "checks_against_measurements": ["This model missed our pass mark against published processes (70% of each outcome right, and temperatures within 50 K, better than guessing their median and 75% in order). So did an earlier version, whose cases guided its changes. It ran at its own doses, on flat faces, and is fitted to no case, but wasn't built blind to any. Growth counted, self-limited or not, at any temperature that the paper tried, unless one foreign solid stayed favoured. The figures are rev-vdW-DF2's. Its new cases are too few for a pass. Of 6 processes that grew the metal, it grew it in 3, but all of those are just old cases with one more dose. In 6 that grew an oxide or a nitride, it grew no metal, but nothing else either. For 7 precursors, its temperatures of decomposition were a mean 219 K from the published ones (42% of the absolute temperature; +162 K with its sign), or 120 K (23%; +40 K) if their carbon can become graphite, against 85 K for guessing their median. Many of the published ones are only upper bounds, and one is disputed. On the old cases, which are no test of the changes, it grew the metal in 19 of the 24 that did (RPBE in 4, and rev-vdW-DF2 in 2 if every adsorbate crowds every other), and wrongly in 3 of the 11 that didn't. It was off by 78 K (16%; +58 K) in 18 lowest reported temperatures of growth, against 47 K for guessing, and by 267 K (50%; +255 K) in 8 of decomposition, or 126 K (24%; +37 K) with graphite, against 86 K. Temperatures outside 50 to 650 °C count as those ends, and without graphite 9 of the 15 precursors didn't decompose below 650 °C. Most of the processes that grew the metal burn the ligands of Ru, Rh or Ir, and none confirms the model's growth from a chloride, or of a silicide or an aluminide.", "Against the tabulated enthalpies of 26 whole reactions of 12 precursors (halides, carbonyls and RuO₄), for each molecule of precursor, the mean absolute error was 1.57 eV (47% of the mean size) in rev-vdW-DF2, 1.59 (47%) in r²SCAN+rVV10, 1.94 (57%) in optB88-vdW and 1.76 (52%) in RPBE. Every one was too far uphill in every method, so the methods' spread doesn't show this error. VASP repeated three of them in all but RPBE, and was a further 0.05 to 0.36 eV uphill (2% to 13% of the error). In rev-vdW-DF2, 93 differences between them of over 0.3 eV (5.1 on average) were 15% off, and 95% had the right sign. So rev-vdW-DF2 missed our pass mark (0.5 eV and 15%). For 3 that burn two precursors' ligands, the mean absolute error was 5.53 eV (8.9% of the mean size) in rev-vdW-DF2, 4.46 (7.1%) in r²SCAN+rVV10, 5.67 (9.1%) in optB88-vdW and 4.88 (7.8%) in RPBE. So rev-vdW-DF2 missed our pass mark (the same).", "Against 15 barriers of small molecules on Ru, Rh, Ir and NiAl, derived from measurements (three are those of functionals that match molecular beams, one of them RPBE), the mean absolute error was 0.41 eV (46% of the mean size) in rev-vdW-DF2, 0.50 (55%) in r²SCAN+rVV10, 0.35 (39%) in optB88-vdW and 0.16 (18%) in RPBE. On average rev-vdW-DF2 put the 7 from the gas 0.56 eV (77%) too low, the 5 splittings on the surface 0.29 eV (31%) too low and the 3 recombinations 0.28 eV (22%) too high. In rev-vdW-DF2, 29 differences between them of over 0.2 eV (0.87 on average) were 58% off, and 86% had the right sign. So rev-vdW-DF2 missed our pass mark (0.2 eV and 25%, with differences under 50% off and 85% right in sign). RPBE met it. Trends between faces are barely tested. No measured case had a halogen, a precursor or a large ligand, or was on Mo or a silicide.", "Against 9 binding energies of H, O and small molecules on Ru, Rh and Ir, derived from measurements, the mean absolute error was 0.33 eV (29% of the mean size) in rev-vdW-DF2, 0.49 (43%) in r²SCAN+rVV10, 0.33 (29%) in optB88-vdW and 0.29 (25%) in RPBE. In rev-vdW-DF2, all of them were too strong. RPBE's error is mostly that of NH₃ and two alkanes, which it binds too weakly or not at all. In rev-vdW-DF2, 7 differences between them of over 0.2 eV (0.61 on average) were 25% off, and 100% had the right sign. So rev-vdW-DF2 missed our pass mark (0.2 eV and 25%, with differences under 50% off and 85% right in sign). Trends between faces are barely tested. No measured case had a halogen, a precursor or a large ligand, or was on Mo or a compound."], "this_network": {"fragments": 83, "steps": {"with a saddle": 112, "with no saddle on their lowest proposed path": 1, "with an estimated top": 3, "dropped, since a fragment of theirs falls apart by itself": 1}, "layers": 14}, "how_steps_are_given": "Each functional's list is the reaction energy and the barrier (electronic, in eV), and log10 of the rate constant per second at 200, 300 and 400 °C. All are for the bare face, and count from reactants that lie apart, so crowding changes them. A rate is the constant times each reactant's coverage, and a landing's is for one site at its dose's pressure. The bonds and the prefactor are rev-vdW-DF2's, and the prefactor goes with the electronic barrier at 300 °C. The lists of fastest steps rank only scissions, chosen transfers and desorption, and not additions or most other reverse steps, which may be faster.", "cycle": {"simulation": "rev-vdW-DF2's at 400 °C", "outcome": "no growth of Mo3Si, with solid C favoured", "route": "A closed route for one unit of film, which doesn't run at any useful rate. It's pieced together from the commonest steps in any of that simulation's cycles, with a preference for taking up a co-reactant and for ordinary by-products.", "net": {"reaction": "3 MoH2Cp2(g) + SiCl4(g) + 14 H2(g) → Mo3Si(s) + 15 C2H4(g) + 4 HCl(g)", "electronic energy, and free energy at 200, 300 and 400 °C with each gas at 1 bar, in eV": {"rev-vdW-DF2": [1.66, 0.27, -0.42, -1.05], "r²SCAN+rVV10": [1.5, 0.11, -0.58, -1.22], "optB88-vdW": [1.46, 0.07, -0.63, -1.26], "RPBE": [-1.47, -2.86, -3.55, -4.18]}, "agreement": "The functionals agree on the sign at 300 °C, where they differ by up to 3.13 eV, or 242% of its mean size.", "by_other_methods": {"about": "Enthalpy at 298 K, partly from measurement. The gases and the solid's free atoms are in each method, in Gaussians, with rev-vdW-DF2's vibrations. The atoms condense by their elements' measured enthalpies of sublimation (CRC Handbook, 2000), and a compound forms from its elements in rev-vdW-DF2. It has no spin–orbit coupling, whose lowering of a heavy atom would put deposition further downhill. No rate or simulation uses it. Against the tabulated enthalpies of 12 reductions of gaseous halides and oxides by H₂, the mean absolute error was 0.46 eV (20% of the mean size) in ωB97M-V, 0.55 (23%) in ωB97M(2) and 0.35 (15%) in CCSD(T). So ωB97M-V missed our pass mark (0.5 eV and 15%). On the 26 reactions by which the slabs' methods were checked, the mean absolute error was 0.72 eV (21% of the mean size) in ωB97M-V, 0.85 (25%) in ωB97M(2) and 0.32 (9.4%) in CCSD(T). On the 3 that burn ligands, the mean absolute error was 1.68 eV (2.7% of the mean size) in ωB97M-V, 1.68 (2.7%) in ωB97M(2) and 0.32 (2.1%) in CCSD(T) (on the 1 that gave a value). No scored case had Rh or Ir.", "enthalpy_at_25_°C_eV": {"CCSD(T)": 1.0, "ωB97M-V": 0.28, "ωB97M(2)": 2.33}}}, "doses": [{"dose": "MoH2Cp2", "sum": "3 MoH2Cp2(g) → 3 Mo(cyclo[CCHCHCHCH])* + 12 H2(g) + 15/2 C2*", "steps": [{"step": "MoH2Cp2(g) → MoH2Cp2*", "times": "3", "rev-vdW-DF2": [-1.43, 0.0, 3.7, 3.7, 3.7], "r²SCAN+rVV10": [-1.45, 0.0, 3.7, 3.7, 3.7], "optB88-vdW": [-1.45, 0.0, 3.7, 3.7, 3.7], "RPBE": [0.24, 0.24, -3.6, -3.1, -2.7]}, {"step": "MoH2Cp2* → MoH2(Cp)* + (Cp)*", "times": "3", "note": "Its top isn't a converged saddle, but is held where a learned potential's was.", "rev-vdW-DF2": [-1.2, 0.0, 13.0, 13.1, 13.1], "r²SCAN+rVV10": [-1.25, 0.0, 13.0, 13.1, 13.1], "optB88-vdW": [-1.15, 0.0, 13.0, 13.1, 13.1], "RPBE": [-1.25, 0.0, 13.0, 13.1, 13.1], "log10_prefactor": 13.1}, {"step": "MoH2(Cp)* → MoH(Cp)* + H*", "times": "3", "rev-vdW-DF2": [-0.06, 0.14, 11.7, 11.9, 12.1], "r²SCAN+rVV10": [-0.11, 0.16, 11.4, 11.7, 11.9], "optB88-vdW": [-0.02, 0.12, 11.9, 12.1, 12.2], "RPBE": [-0.04, 0.14, 11.7, 11.9, 12.1], "bonds_at_the_saddle": "Mo–H 2.50 Å", "log10_prefactor": 13.1}, {"step": "MoH(Cp)* → Mo(Cp)* + H*", "times": "3", "rev-vdW-DF2": [0.12, 0.38, 9.4, 10.1, 10.6], "r²SCAN+rVV10": [0.14, 0.43, 8.9, 9.7, 10.2], "optB88-vdW": [0.17, 0.36, 9.6, 10.3, 10.7], "RPBE": [0.15, 0.43, 8.9, 9.7, 10.2], "bonds_at_the_saddle": "Mo–H 2.57 Å", "log10_prefactor": 13.5}, {"step": "Mo(Cp)* → Mo(cyclo[CCHCHCHCH])* + H*", "times": "3", "rev-vdW-DF2": [0.55, 1.63, -3.8, -1.0, 0.9], "r²SCAN+rVV10": [0.53, 1.7, -4.6, -1.7, 0.4], "optB88-vdW": [0.63, 1.7, -4.5, -1.6, 0.4], "RPBE": [0.82, 1.82, -5.8, -2.7, -0.5], "bonds_at_the_saddle": "C–H 1.66 Å", "log10_prefactor": 13.3}, {"step": "(Cp)* → cyclo[CCHCHCHCH]* + H*", "times": "3", "rev-vdW-DF2": [0.0, 0.96, 4.1, 5.6, 6.7], "r²SCAN+rVV10": [0.02, 1.03, 3.4, 5.0, 6.2], "optB88-vdW": [0.1, 1.05, 3.2, 4.8, 6.0], "RPBE": [0.26, 1.08, 2.8, 4.6, 5.8], "bonds_at_the_saddle": "C–H 1.71 Å", "log10_prefactor": 14.1}, {"step": "cyclo[CCHCHCHCH]* → cyclo[CCCHCHCH]* + H*", "times": "3", "rev-vdW-DF2": [0.49, 1.02, 3.8, 5.5, 6.7], "r²SCAN+rVV10": [0.45, 1.04, 3.6, 5.3, 6.5], "optB88-vdW": [0.56, 1.08, 3.1, 4.9, 6.2], "RPBE": [0.44, 0.99, 4.1, 5.7, 6.9], "bonds_at_the_saddle": "C–H 1.60 Å", "log10_prefactor": 14.4}, {"step": "cyclo[CCCHCHCH]* → CCHCHCHC*", "times": "3", "rev-vdW-DF2": [0.19, 1.06, 2.3, 4.2, 5.6], "r²SCAN+rVV10": [0.29, 1.19, 1.0, 3.1, 4.6], "optB88-vdW": [0.17, 1.06, 2.4, 4.3, 5.6], "RPBE": [0.34, 1.11, 1.9, 3.8, 5.2], "bonds_at_the_saddle": "C–C 2.14 Å", "log10_prefactor": 13.6}, {"step": "CCHCHCHC* → CHCHC* + CHC*", "times": "3", "rev-vdW-DF2": [-0.06, 1.21, 0.4, 2.5, 4.0], "r²SCAN+rVV10": [-0.15, 1.17, 0.9, 2.9, 4.4], "optB88-vdW": [0.03, 1.3, -0.5, 1.8, 3.4], "RPBE": [0.22, 1.43, -1.9, 0.6, 2.4], "bonds_at_the_saddle": "C–C 2.14 Å", "log10_prefactor": 13.2}, {"step": "CHCHC* → CHC* + CH*", "times": "3", "rev-vdW-DF2": [0.94, 1.69, -3.6, -0.6, 1.5], "r²SCAN+rVV10": [1.03, 1.84, -5.2, -1.9, 0.4], "optB88-vdW": [0.99, 1.7, -3.8, -0.7, 1.4], "RPBE": [1.08, 1.73, -4.1, -1.0, 1.2], "bonds_at_the_saddle": "C–C 2.08 Å", "log10_prefactor": 14.2}, {"step": "2 CH* → C2H2*", "times": "3/2", "rev-vdW-DF2": [-0.38, 0.58, 6.7, 7.8, 8.6], "r²SCAN+rVV10": [-0.45, 0.61, 6.4, 7.6, 8.4], "optB88-vdW": [-0.4, 0.62, 6.4, 7.6, 8.4], "RPBE": [-0.45, 0.59, 6.7, 7.8, 8.6], "bonds_at_the_saddle": "C–C 2.16 Å", "log10_prefactor": 13.0}, {"step": "C2H2* → CHC* + H*", "times": "3/2", "rev-vdW-DF2": [0.52, 0.79, 5.9, 7.2, 8.1], "r²SCAN+rVV10": [0.54, 0.88, 5.0, 6.4, 7.4], "optB88-vdW": [0.61, 0.86, 5.1, 6.5, 7.5], "RPBE": [0.75, 1.02, 3.5, 5.2, 6.4], "bonds_at_the_saddle": "C–H 1.64 Å", "log10_prefactor": 14.1}, {"step": "CHC* → C2* + H*", "times": "15/2", "rev-vdW-DF2": [0.51, 0.95, 4.4, 6.0, 7.1], "r²SCAN+rVV10": [0.48, 0.99, 4.0, 5.6, 6.8], "optB88-vdW": [0.56, 0.98, 4.1, 5.7, 6.9], "RPBE": [0.61, 1.02, 3.7, 5.4, 6.6], "bonds_at_the_saddle": "C–H 1.53 Å", "log10_prefactor": 14.3}, {"step": "2 H* → H2*", "times": "12", "rev-vdW-DF2": [-0.2, 0.04, 13.0, 13.1, 13.1], "r²SCAN+rVV10": [-0.16, 0.1, 13.0, 13.1, 13.1], "optB88-vdW": [-0.27, 0.0, 13.0, 13.1, 13.1], "RPBE": [-0.3, 0.0, 13.0, 13.1, 13.1], "bonds_at_the_saddle": "H–H 1.39 Å", "log10_prefactor": 13.4}, {"step": "H2* → H2(g)", "times": "12", "rev-vdW-DF2": [0.38, 0.38, 11.6, 12.2, 12.5], "r²SCAN+rVV10": [0.45, 0.45, 10.9, 11.5, 12.0], "optB88-vdW": [0.32, 0.32, 12.2, 12.6, 12.9], "RPBE": [0.16, 0.16, 13.0, 13.1, 13.1], "log10_prefactor": 15.5}]}, {"dose": "SiCl4", "sum": "5/4 Mo3Si(s) + SiCl4(g) → 3/4 Mo5Si3(s) + 4 Cl*", "steps": [{"step": "SiCl4(g) → SiCl4*", "rev-vdW-DF2": [-0.43, 0.0, 4.8, 4.8, 4.7], "r²SCAN+rVV10": [-0.47, 0.0, 4.8, 4.8, 4.7], "optB88-vdW": [-0.54, 0.0, 4.8, 4.8, 4.7], "RPBE": [0.3, 0.3, -1.7, -0.9, -0.3]}, {"step": "SiCl4* → SiCl3* + Cl*", "note": "Its top is the highest of several saddles.", "rev-vdW-DF2": [-1.21, 0.26, 9.4, 9.9, 10.2], "r²SCAN+rVV10": [-1.04, 0.35, 8.4, 9.1, 9.5], "optB88-vdW": [-1.14, 0.33, 8.7, 9.3, 9.7], "RPBE": [-0.78, 0.62, 5.5, 6.7, 7.5], "bonds_at_the_saddle": "Si–Cl 2.14 Å", "log10_prefactor": 12.2}, {"step": "SiCl3* → SiCl2* + Cl*", "rev-vdW-DF2": [0.09, 0.33, 9.5, 10.1, 10.6], "r²SCAN+rVV10": [0.09, 0.42, 8.7, 9.4, 10.0], "optB88-vdW": [0.14, 0.35, 9.3, 10.0, 10.4], "RPBE": [0.15, 0.45, 8.3, 9.2, 9.7], "bonds_at_the_saddle": "Si–Cl 3.01 Å", "log10_prefactor": 13.1}, {"step": "SiCl2* → SiCl* + Cl*", "rev-vdW-DF2": [0.01, 0.42, 8.3, 9.1, 9.6], "r²SCAN+rVV10": [-0.02, 0.46, 7.8, 8.7, 9.3], "optB88-vdW": [0.05, 0.44, 8.1, 8.9, 9.5], "RPBE": [-0.03, 0.31, 9.5, 10.0, 10.4], "bonds_at_the_saddle": "Cl–Si 2.25 Å", "log10_prefactor": 12.7}, {"step": "SiCl* → Cl* + Si*", "rev-vdW-DF2": [-0.14, 0.24, 10.0, 10.4, 10.7], "r²SCAN+rVV10": [-0.07, 0.36, 8.7, 9.3, 9.8], "optB88-vdW": [-0.07, 0.27, 9.6, 10.1, 10.5], "RPBE": [0.12, 0.39, 8.4, 9.1, 9.6], "bonds_at_the_saddle": "Si–Cl 2.30 Å", "log10_prefactor": 12.5}, {"step": "5/4 Mo3Si(s) + Si* → 3/4 Mo5Si3(s)", "reaction_energy_eV": {"rev-vdW-DF2": -0.36, "r²SCAN+rVV10": -0.43, "optB88-vdW": -0.37, "RPBE": -0.46}}]}, {"dose": "H2", "sum": "3/4 Mo5Si3(s) + 3 Mo(cyclo[CCHCHCHCH])* + 26 H2(g) + 15/2 C2* + 4 Cl* → 9/4 Mo3Si(s) + 15 C2H4(g) + 4 HCl(g)", "steps": [{"step": "Mo(cyclo[CCHCHCHCH])* → Mo* + cyclo[CCHCHCHCH]*", "times": "3", "rev-vdW-DF2": [1.59, 2.49, -12.3, -7.7, -4.5], "r²SCAN+rVV10": [1.78, 2.69, -14.4, -9.4, -6.0], "optB88-vdW": [1.55, 2.39, -11.2, -6.8, -3.7], "RPBE": [1.67, 2.42, -11.5, -7.1, -3.9], "bonds_at_the_saddle": "Mo–C 2.82 Å", "log10_prefactor": 14.2}, {"step": "cyclo[CCHCHCHCH]* → cyclo[CCCHCHCH]* + H*", "times": "3", "values": "as above"}, {"step": "cyclo[CCCHCHCH]* → CCHCHCHC*", "times": "3", "values": "as above"}, {"step": "CCHCHCHC* → CHCHC* + CHC*", "times": "3", "values": "as above"}, {"step": "CHCHC* → CHC* + CH*", "times": "3", "values": "as above"}, {"step": "H2(g) → H2*", "times": "26", "rev-vdW-DF2": [-0.38, 0.0, 5.8, 5.7, 5.7], "r²SCAN+rVV10": [-0.45, 0.0, 5.8, 5.7, 5.7], "optB88-vdW": [-0.32, 0.0, 5.8, 5.7, 5.7], "RPBE": [-0.16, 0.0, 4.8, 4.7, 4.7]}, {"step": "3/4 Mo5Si3(s) → 5/4 Mo3Si(s) + Si*", "reaction_energy_eV": {"rev-vdW-DF2": 0.36, "r²SCAN+rVV10": 0.43, "optB88-vdW": 0.37, "RPBE": 0.46}}, {"step": "H2* → 2 H*", "times": "26", "rev-vdW-DF2": [0.2, 0.24, 10.7, 11.1, 11.3], "r²SCAN+rVV10": [0.16, 0.26, 11.1, 11.4, 11.6], "optB88-vdW": [0.27, 0.27, 9.9, 10.4, 10.7], "RPBE": [0.3, 0.3, 9.7, 10.2, 10.6], "bonds_at_the_saddle": "H–H 1.39 Å", "log10_prefactor": 13.2}, {"step": "C2* + H* → CHC*", "times": "15/2", "rev-vdW-DF2": [-0.51, 0.44, 8.7, 9.5, 10.1], "r²SCAN+rVV10": [-0.48, 0.51, 7.9, 8.9, 9.5], "optB88-vdW": [-0.56, 0.42, 8.9, 9.6, 10.2], "RPBE": [-0.61, 0.41, 9.1, 9.8, 10.3], "bonds_at_the_saddle": "C–H 1.53 Å", "log10_prefactor": 13.4}, {"step": "CHC* + H* → C2H2*", "times": "27/2", "rev-vdW-DF2": [-0.52, 0.27, 10.6, 11.1, 11.4], "r²SCAN+rVV10": [-0.54, 0.34, 9.9, 10.5, 10.9], "optB88-vdW": [-0.61, 0.26, 10.8, 11.2, 11.5], "RPBE": [-0.75, 0.27, 10.6, 11.1, 11.5], "bonds_at_the_saddle": "C–H 1.64 Å", "log10_prefactor": 13.5}, {"step": "2 CH* → C2H2*", "times": "3/2", "values": "as above"}, {"step": "C2H2* + H* → CH2CH*", "times": "15", "rev-vdW-DF2": [-0.33, 0.38, 9.4, 10.1, 10.6], "r²SCAN+rVV10": [-0.33, 0.44, 8.8, 9.6, 10.2], "optB88-vdW": [-0.43, 0.37, 9.5, 10.2, 10.6], "RPBE": [-0.45, 0.36, 9.6, 10.3, 10.7], "bonds_at_the_saddle": "C–H 1.72 Å", "log10_prefactor": 13.4}, {"step": "CH2CH* + H* → C2H4*", "times": "15", "rev-vdW-DF2": [-0.15, 0.51, 7.7, 8.6, 9.3], "r²SCAN+rVV10": [-0.14, 0.57, 7.1, 8.1, 8.8], "optB88-vdW": [-0.2, 0.53, 7.5, 8.4, 9.1], "RPBE": [-0.29, 0.48, 8.0, 8.8, 9.5], "bonds_at_the_saddle": "C–H 1.43 Å", "log10_prefactor": 13.1}, {"step": "C2H4* → C2H4(g)", "times": "15", "rev-vdW-DF2": [0.81, 0.81, 8.6, 9.9, 10.9], "r²SCAN+rVV10": [0.88, 0.88, 7.9, 9.4, 10.4], "optB88-vdW": [0.76, 0.76, 9.1, 10.4, 11.2], "RPBE": [0.15, 0.15, 13.0, 13.1, 13.1], "log10_prefactor": 17.1}, {"step": "Cl* + H* → HCl*", "times": "4", "rev-vdW-DF2": [0.87, 0.92, 4.7, 6.5, 7.7], "r²SCAN+rVV10": [0.9, 0.96, 4.3, 6.1, 7.4], "optB88-vdW": [0.83, 0.88, 5.1, 6.8, 8.0], "RPBE": [0.72, 0.74, 6.5, 8.0, 9.1], "bonds_at_the_saddle": "Cl–H 1.33 Å", "log10_prefactor": 14.6}, {"step": "HCl* → HCl(g)", "times": "4", "rev-vdW-DF2": [0.29, 0.29, 11.6, 12.0, 12.2], "r²SCAN+rVV10": [0.32, 0.32, 11.2, 11.7, 12.0], "optB88-vdW": [0.3, 0.3, 11.5, 11.9, 12.2], "RPBE": [-0.12, 0.0, 13.0, 13.1, 13.1], "log10_prefactor": 14.5}, {"step": "Mo* → Mo(s)", "times": "3", "reaction_energy_eV": {"rev-vdW-DF2": -1.19, "r²SCAN+rVV10": -1.27, "optB88-vdW": -1.19, "RPBE": -1.09}}, {"step": "3 Mo(s) + Si* → Mo3Si(s)", "reaction_energy_eV": {"rev-vdW-DF2": -0.87, "r²SCAN+rVV10": -1.03, "optB88-vdW": -0.8, "RPBE": -0.95}}]}]}, "competing_reactions": {"fastest_steps_of_each_reactant_and_ligand": {"MoH2Cp2*": [{"step": "MoH2Cp2* → MoH2(Cp)* + (Cp)*", "values": "as above"}, {"step": "MoH2Cp2* → MoH2(cyclo[CCHCHCHCH])(Cp)* + H*", "rev-vdW-DF2": [-1.09, 0.2, 12.1, 12.3, 12.5], "r²SCAN+rVV10": [-1.18, 0.2, 12.1, 12.3, 12.5], "optB88-vdW": [-1.03, 0.3, 11.1, 11.5, 11.7], "RPBE": [-0.96, 0.29, 11.1, 11.5, 11.8], "bonds_at_the_saddle": "C–H 1.33 Å", "log10_prefactor": 14.1}, {"step": "MoH2Cp2* + H* → MoHCp2* + H2*", "rev-vdW-DF2": [-0.3, 0.24, 11.3, 11.7, 12.0], "r²SCAN+rVV10": [-0.38, 0.27, 11.0, 11.4, 11.8], "optB88-vdW": [-0.31, 0.22, 11.5, 11.9, 12.1], "RPBE": [-0.35, 0.2, 11.7, 12.0, 12.3], "bonds_at_the_saddle": "Mo–H 2.02 Å, H–H 1.26 Å", "log10_prefactor": 13.8}, {"step": "MoH2Cp2* → MoH2Cp2(g)", "rev-vdW-DF2": [1.43, 1.43, 2.5, 5.2, 7.0], "r²SCAN+rVV10": [1.45, 1.45, 2.3, 5.0, 6.8], "optB88-vdW": [1.45, 1.45, 2.3, 5.0, 6.9], "RPBE": [-0.24, 0.0, 13.0, 13.1, 13.1], "log10_prefactor": 17.8}], "SiCl4*": [{"step": "SiCl4* → SiCl4(g)", "rev-vdW-DF2": [0.43, 0.43, 11.7, 12.3, 12.7], "r²SCAN+rVV10": [0.47, 0.47, 11.3, 11.9, 12.4], "optB88-vdW": [0.54, 0.54, 10.6, 11.3, 11.9], "RPBE": [-0.3, 0.0, 13.0, 13.1, 13.1], "log10_prefactor": 16.1}, {"step": "SiCl4* → SiCl3* + Cl*", "values": "as above"}], "H2*": [{"step": "H2* → H2(g)", "values": "as above"}, {"step": "H2* → 2 H*", "values": "as above"}], "(Cp)*": [{"step": "(Cp)* → cyclo[CCHCHCHCH]* + H*", "values": "as above"}]}, "the_precursor_alone": {"about": "One dose and purge of the precursor on the clean face at 400 °C, in rev-vdW-DF2's simulation.", "gases_given_off_less_taken_up_per_nm2": {"H2(g)": 6.4, "MoH2Cp2(g)": -1.6, "C2H2(g)": 0.082, "CpH(g)": 0.037}, "left_on_each_nm2": {"C2*": 3.9, "Mo(cyclo[CCHCHCHCH])*": 1.6}, "one_of_its_routes": "MoH2Cp2(g) → Mo(cyclo[CCHCHCHCH])* + 4 H2(g) + 5/2 C2*", "steps": [{"step": "MoH2Cp2(g) → MoH2Cp2*", "values": "as above"}, {"step": "MoH2Cp2* → MoH2(Cp)* + (Cp)*", "values": "as above"}, {"step": "MoH2(Cp)* → MoH(Cp)* + H*", "values": "as above"}, {"step": "MoH(Cp)* → Mo(Cp)* + H*", "values": "as above"}, {"step": "Mo(Cp)* → Mo(cyclo[CCHCHCHCH])* + H*", "values": "as above"}, {"step": "(Cp)* → cyclo[CCHCHCHCH]* + H*", "values": "as above"}, {"step": "cyclo[CCHCHCHCH]* → cyclo[CCCHCHCH]* + H*", "values": "as above"}, {"step": "cyclo[CCCHCHCH]* → CCHCHCHC*", "values": "as above"}, {"step": "CCHCHCHC* → CHCHC* + CHC*", "values": "as above"}, {"step": "CHCHC* → CHC* + CH*", "values": "as above"}, {"step": "CHC* → C2* + H*", "times": "2", "values": "as above"}, {"step": "CH* → C* + H*", "rev-vdW-DF2": [1.02, 1.3, 0.4, 2.7, 4.3], "r²SCAN+rVV10": [1.06, 1.41, -0.7, 1.7, 3.4], "optB88-vdW": [1.1, 1.34, 0.0, 2.3, 3.9], "RPBE": [1.14, 1.41, -0.7, 1.8, 3.5], "bonds_at_the_saddle": "C–H 1.61 Å", "log10_prefactor": 14.1}, {"step": "2 C* → C2*", "times": "1/2", "rev-vdW-DF2": [-1.4, 0.31, 9.8, 10.4, 10.8], "r²SCAN+rVV10": [-1.55, 0.33, 9.6, 10.2, 10.6], "optB88-vdW": [-1.43, 0.35, 9.4, 10.0, 10.5], "RPBE": [-1.37, 0.29, 10.0, 10.5, 10.9], "bonds_at_the_saddle": "C–C 2.10 Å", "log10_prefactor": 13.1}, {"step": "2 H* → H2*", "times": "4", "values": "as above"}, {"step": "H2* → H2(g)", "times": "4", "values": "as above"}]}, "by_thermodynamics": {"about": "Each reactant's most favourable overall reaction by itself or with the film, whatever its rate, among the calculated solids and this network's gases, by rev-vdW-DF2's free energy at 300 °C.", "MoH2Cp2": {"reaction": "57/4 Mo3Si(s) + MoH2Cp2(g) → 19/4 Mo5Si3(s) + 10 Mo2C(s) + 6 H2(g)", "electronic energy, and free energy at 200, 300 and 400 °C with each gas at 1 bar, in eV": {"rev-vdW-DF2": [-3.91, -8.16, -8.78, -9.41], "r²SCAN+rVV10": [-2.19, -6.44, -7.05, -7.68], "optB88-vdW": [-3.9, -8.15, -8.76, -9.39], "RPBE": [-1.16, -5.41, -6.03, -6.66]}, "agreement": "The functionals agree on the sign at 300 °C, where they differ by up to 2.75 eV, or 36% of its mean size."}, "SiCl4": "none", "H2": "none"}, "decomposition_in_the_gas": {"method": "Single points in Gaussian bases in our DFT code, on PBE0-D3(BJ) structures, for the single steps that a search with the learned potential OrbMol-v2 found likeliest. Saddles have transition-state theory's rates, and bonds that break without one a ceiling, from rejoining at every collision. The rates are for 10 Pa of the vapour in 100 Pa of N2, and are forward ones alone, so less is lost where the products rejoin. Surfaces, chains and routes of several steps aren't counted, and can be far faster. Against 5 measured rates of silanes' and aluminium alkyls' eliminations at high pressure, the rates were off by a mean factor of 18.1 in ωB97M-V, 19.8 in PBE0-D3(BJ) and 86.0 in r²SCAN-D4. As free-energy barriers, in ωB97M-V, 8 differences between them of over 0.2 eV (0.68 on average) were 29% off, and 100% had the right sign. So ωB97M-V missed our pass mark (tenfold, with differences under 50% off and 85% right in sign). No transition metal's rate was checked, nor the slowing at low pressure. These rates aren't in the simulation.", "MoH2Cp2": {"fastest_at_400_°C": "MoH2Cp2 → MoCp2 + H2", "doubts": ["Some of these results are doubtful; see the notes after them."], "log10 of a ceiling on the calculated channels' forward rate per second at 200, 300 and 400 °C": {"ωB97M-V": [-1.3, 1.6, 3.7], "PBE0-D3(BJ)": [-1.9, 1.2, 3.3], "r²SCAN-D4": [-2.4, 0.8, 3.0], "ωB97M(2)": [-4.0, -0.6, 1.8]}, "notes_on_the_results": {"doubts": ["The fastest channel, MoH2Cp2 → MoCp2 + H2, needs a change of spin, so its real rate may be lower by many powers of ten.", "CCSD(T)'s barrier of MoH2Cp2 → MoCp2 + H2 isn't given, as its restricted orbitals can't hold opposed spins."]}}, "SiCl4": {"fastest_at_400_°C": "SiCl4 → SiCl3 + Cl", "log10 of a ceiling on the calculated channels' forward rate per second at 200, 300 and 400 °C": {"ωB97M-V": [-33.7, -25.2, -19.3], "PBE0-D3(BJ)": [-31.8, -23.6, -18.0], "r²SCAN-D4": [-31.6, -23.5, -17.9], "ωB97M(2)": [-33.3, -24.9, -19.1], "CCSD(T)": [-32.7, -24.4, -18.6]}}, "H2": {"fastest_at_400_°C": "H2 → 2 H", "log10 of a ceiling on the calculated channels' forward rate per second at 200, 300 and 400 °C": {"ωB97M-V": [-39.8, -31.6, -25.8], "PBE0-D3(BJ)": [-38.0, -30.1, -24.5], "r²SCAN-D4": [-39.4, -31.3, -25.6], "ωB97M(2)": [-39.8, -31.6, -25.8], "CCSD(T)": [-40.2, -31.9, -26.1]}}}}, "simulated_growth": {"about": "Simulated every 25 °C. Growth is the metal's atoms a nm² in the last cycle, and counts from 0.15. It's unlimited, as in chemical vapour deposition, if it's over 30 or if a dose of the precursor by itself still deposits over a quarter as much after 200 to 1,900 s of it, on the shared steps, which lack any traps or routes that this cycle's add. That deposit may then still be changing, by tenfold or more. What one reactant deposits otherwise is named at about that share, and etching is a net loss of the metal. Such rates assume an endless supply of gas. Self-limited growth needn't be saturated, since the cycle may clear the residues that stop a reactant by itself. A window is where growth is self-limited, the metal's share of the deposit is within 9 at.% of the film's, the precursor doesn't go on depositing with its residues, and no foreign solid is named. One is named only if it's favoured at the end of every dose (in unlimited growth, of the precursor's), among the elements and the incomplete set of compounds, nearly all binary, that were calculated. The face also has to hold over one atom a nm² of each of its foreign elements, even if only in whole ligands, so a solid may be favoured within a window too. Of several, the one that gains most for each of its atoms is named, though another may be more stable. All four functionals put every checked deposition from a halide, a carbonyl or RuO4 too far uphill, by about half of its enthalpy's mean size, so a lack of growth, or etching, may be false even where they agree.", "doubt": "Any metal from the precursor by itself grows at this compound face's rates, though it would soon cover the face, so such growth may be false. The precursor's carbon has no sink in the model's main runs, so any that stays shuts the face, and limits the growth by assumption. A lack of deposition by the precursor alone, or a window's upper end, is therefore no sign that it's stable. In the other limit, if its carbon can also become graphite with no barrier, which may be too easy, the precursor alone first goes on depositing at 500 °C in rev-vdW-DF2. Only bare C atoms and chains become graphite, so any other fragments can jam the face, and delay that by over 100 K. ", "rev-vdW-DF2": {"outcomes": {"50 to 125 °C": "no growth of Mo3Si", "150 to 175 °C": "no growth of Mo3Si, with solid SiC favoured", "200 to 525 °C": "no growth of Mo3Si, with solid C favoured", "550 °C": "etching, with solid C favoured", "575 to 600 °C": "etching", "625 to 650 °C": "etching; a dose converts or removes nearly all of the main solid within reach, so the amounts may depend on that assumed depth"}, "°C": [100, 150, 200, 250, 300, 350, 400], "Mo in a cycle": [0, 0, 0, 0, 0, 0, 0], "Si in a cycle": [0, 0, 0, 0, 0, 0, 0], "Mo from the precursor alone, with no sink for its carbon": [0, 0, 0, 0, 0, 0, 0], "Mo from the precursor alone, if its residues can form solids, and its carbon graphite, with no barrier": [0, 0, 0, 0, 0, 0, 0], "C left in broken ligands by its first dose": [6.8, 6.7, 7.8, 9.1, 13, 17, 16], "at_400_°C_where_the_cycles_give_no_growth": {"left_on_each_nm2": {"Mo(cyclo[CCHCHCHCH])*": 3.6, "Si*": 0.051}, "most_limiting_step": "Mo(cyclo[CCHCHCHCH])* → Mo* + cyclo[CCHCHCHCH]*, in the dose and purge of SiCl4. Its barrier on the bare face is 2.49 eV. Made ten times faster both ways, it raises the growth a few cycles later from 0.0036 to 0.034, the most of 19 tried that pile up no residue. Over the last 20 of 200 more cycles the mean growth is 0.034 with that haste, and 0.0036 without. It makes a bare adatom, which real growth may not need."}}, "r²SCAN+rVV10": {"outcomes": {"50 to 125 °C": "no growth of Mo3Si", "150 to 425 °C": "no growth of Mo3Si, with solid SiC favoured", "450 to 500 °C": "no growth of Mo3Si, with solid C favoured", "525 to 575 °C": "self-limited growth, with solid C favoured", "600 °C": "no growth of Mo3Si, with solid C favoured", "625 to 650 °C": "etching"}, "°C": [100, 150, 200, 250, 300, 350, 400], "Mo in a cycle": [0, 0, 0, 0, 0, 0, 0], "Si in a cycle": [0, 0, 0, 0, 0, 0, 0], "Mo from the precursor alone, with no sink for its carbon": [0, 0, 0, 0, 0, 0, 0], "Mo from the precursor alone, if its residues can form solids, and its carbon graphite, with no barrier": [0, 0, 0, 0, 0, 0, 0], "still_changing_in_the_last_cycle": "100 °C", "C left in broken ligands by its first dose": [8.8, 8.6, 8.8, 9.4, 11, 16, 17], "at_400_°C_where_the_cycles_give_no_growth": {"left_on_each_nm2": {"Si*": 5.3, "Mo(cyclo[CCHCHCHCH])*": 4.0}, "most_limiting_step": "Mo(cyclo[CCHCHCHCH])* → Mo* + cyclo[CCHCHCHCH]*, in the dose and purge of SiCl4. Its barrier on the bare face is 2.69 eV. Made ten times faster both ways, it raises the growth a few cycles later from 0.00013 to 0.0013, the most of 27 tried that pile up no residue. Over the last 20 of 200 more cycles the mean growth is 0.0013 with that haste, and 0.00013 without. It makes a bare adatom, which real growth may not need."}}, "optB88-vdW": {"outcomes": {"50 to 100 °C": "no growth of Mo3Si", "125 to 150 °C": "no growth of Mo3Si, with solid C favoured", "175 °C": "no growth of Mo3Si, with solid SiC favoured", "200 to 450 °C": "no growth of Mo3Si, with solid C favoured", "475 °C": "self-limited growth, off the film's composition, with solid C favoured", "500 °C": "no growth of Mo3Si, with solid C favoured", "525 to 550 °C": "etching", "575 °C": "etching; a dose converts or removes nearly all of the main solid within reach, so the amounts may depend on that assumed depth", "600 to 650 °C": "etching; a dose converts or removes nearly all of the main solid within reach, so the amounts may depend on that assumed depth; the precursor by itself deposits more if its residues can form MoC"}, "°C": [100, 150, 200, 250, 300, 350, 400], "Mo in a cycle": [0, 0, 0, 0, 0, 0, 0.017], "Si in a cycle": [0.044, 0, 0, 0, 0, 0, 0.005], "Mo from the precursor alone, with no sink for its carbon": [0, 0, 0, 0, 0, 0, 0], "Mo from the precursor alone, if its residues can form solids, and its carbon graphite, with no barrier": [0, 0, 0, 0, 0, 0, 0], "C left in broken ligands by its first dose": [2.3, 2.7, 3.6, 5.6, 8.5, 15, 16], "at_400_°C_where_the_cycles_give_no_growth": {"left_on_each_nm2": {"Mo(cyclo[CCHCHCHCH])*": 3.4}, "most_limiting_step": "Mo(cyclo[CCHCHCHCH])* → Mo* + cyclo[CCHCHCHCH]*, in the dose and purge of SiCl4. Its barrier on the bare face is 2.39 eV. Made ten times faster both ways, it raises the growth a few cycles later from 0.017 to 0.18, the most of 20 tried that pile up no residue. Over the last 20 of 200 more cycles the mean growth is 0.18 with that haste, and 0.017 without. It makes a bare adatom, which real growth may not need."}}, "RPBE": {"outcomes": {"50 to 100 °C": "no growth of Mo3Si", "125 °C": "no growth of Mo3Si, with solid C favoured", "150 °C": "no growth of Mo3Si, with solid Mo2C favoured", "175 to 325 °C": "no growth of Mo3Si, with solid C favoured", "350 to 450 °C": "no growth of Mo3Si, with solid Mo2C favoured", "475 to 650 °C": "no growth of Mo3Si"}, "°C": [100, 150, 200, 250, 300, 350, 400], "Mo in a cycle": [0, 0, 0, 0, 0, 0, 0], "Si in a cycle": [0, 0, 0, 0, 0, 0, 0], "Mo from the precursor alone, with no sink for its carbon": [0, 0, 0, 0, 0, 0, 0], "Mo from the precursor alone, if its residues can form solids, and its carbon graphite, with no barrier": [0, 0, 0, 0, 0, 0, 0], "C left in broken ligands by its first dose": [0, 0.01, 0.021, 0.037, 0.063, 0.12, 0.27], "at_400_°C_where_the_cycles_give_no_growth": {"left_on_each_nm2": {"Mo(cyclo[CCHCHCHCH])*": 1.1, "Mo(Cp)*": 0.3}, "most_limiting_step": "Mo(cyclo[CCHCHCHCH])* → Mo* + cyclo[CCHCHCHCH]*, in the dose and purge of SiCl4. Its barrier on the bare face is 2.42 eV. Made ten times faster both ways, it raises the growth a few cycles later from 0.0039 to 0.033, the most of 1 tried that pile up no residue. Over the last 20 of 200 more cycles the mean growth is 0.019 with that haste, and 0.0063 without. It makes a bare adatom, which real growth may not need."}}, "rev-vdW-DF2, if every adsorbate crowds every other": {"50 to 100 °C": "no growth of Mo3Si", "125 °C": "no growth of Mo3Si, with solid MoC favoured", "150 to 450 °C": "no growth of Mo3Si, with solid C favoured", "475 to 500 °C": "self-limited growth, off the film's composition, with solid C favoured", "525 to 550 °C": "unlimited growth, off the film's composition, with solid C favoured", "575 to 625 °C": "unlimited growth, off the film's composition, with solid C favoured; the precursor by itself deposits more if its residues can form MoC", "650 °C": "unlimited growth, off the film's composition, with solid C favoured"}, "rev-vdW-DF2, if a metal atom can join or leave the film with one halogen, as at a kink": {"50 to 125 °C": "no growth of Mo3Si", "150 to 175 °C": "no growth of Mo3Si, with solid SiC favoured", "200 to 525 °C": "no growth of Mo3Si, with solid C favoured", "550 °C": "etching, with solid C favoured", "575 to 600 °C": "etching", "625 to 650 °C": "etching; a dose converts or removes nearly all of the main solid within reach, so the amounts may depend on that assumed depth"}}, "one_simulated_cycle": {"about": "Cycle 100 of rev-vdW-DF2's simulation at 400 °C, on each nm². Only the largest amounts are given.", "doses": [{"dose": "MoH2Cp2", "gases_given_off_less_taken_up": {"H2(g)": 0.017}, "left_after_its_purge": {"Mo(cyclo[CCHCHCHCH])*": 3.6, "Si*": 0.051}, "change_in_solids": {}}, {"dose": "SiCl4", "gases_given_off_less_taken_up": {"SiCl4(g)": -3.0, "SiCl2(g)": 3.0, "HCl(g)": 0.0072}, "left_after_its_purge": {"Cl*": 5.9, "Mo(cyclo[CCHCHCHCH])*": 3.6}, "change_in_solids": {"Mo3Si(s)": -0.065, "Mo5Si3(s)": 0.035}}, {"dose": "H2", "gases_given_off_less_taken_up": {"HCl(g)": 5.9, "H2(g)": -3.0, "C2H2(g)": 0.018}, "left_after_its_purge": {"Mo(cyclo[CCHCHCHCH])*": 3.6, "Si*": 0.051}, "change_in_solids": {"Mo3Si(s)": 0.065, "Mo5Si3(s)": -0.034}}]}, "simulated_window_up_to_400_°C": {"rev-vdW-DF2": "none", "r²SCAN+rVV10": "none", "optB88-vdW": "none", "RPBE": "none", "agreement": "No functional has one.", "rev-vdW-DF2, if every adsorbate crowds every other": "none", "rev-vdW-DF2, if a metal atom can join or leave the film with one halogen, as at a kink": "none"}}